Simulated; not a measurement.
{"formula": "ScRuSb2", "space_group": "P4/nmm", "property": "Bader charges", "method": {"name": "r²SCAN, with Bader's analysis of the density", "program": "our DFT code", "known_error": "In our tests on over 100 crystals, our DFT code's and VASP's mean charges of an element differed by 0.01 e in the median, and by about 0.3 e at most, in perchlorates, where our DFT code's match a calculation with all the electrons."}, "notes": ["Sites are numbered by element in the order of the structure's list, and are given only where an element's atoms differ by 0.05 e or more.", "A Bader charge is not an oxidation state: in a salt it's usually smaller, and in an alloy it also counts how the atoms share the space.", "Our own script averages the atoms' charges, and gives any maximum of the density on a bond between two like atoms of a non-metal or metalloid to those atoms.", "Electrons between the atoms, as in an electride, count as an atom's unless the density has a maximum there.", "The values leave out spin–orbit coupling."], "values": {"mean_charges_e": {"Sc": 1.58, "Ru": -0.79, "Sb": -0.4}, "charges_of_unlike_sites_e": {"Sb1": -0.58, "Sb2": -0.21}, "mean_basin_volumes_Å3": {"Sc": 11.9, "Ru": 19.3, "Sb": 26.6}}, "structure": {"origin_choice": 2, "cell": {"a": 4.324, "c": 9.025}, "sites": [["Sc", "2c", 0.25, 0.25, 0.2369], ["Ru", "2a", 0.75, 0.25, 0], ["Sb", "2b", 0.75, 0.25, 0.5], ["Sb", "2c", 0.25, 0.25, 0.8378]], "relaxed_in": "r²SCAN", "starting_structure": "a calculated one from the Alexandria database"}, "ground_state": {"method": "r²SCAN", "program": "our DFT code", "energy_above_hull_meV_per_atom": 122, "magnetic_order": "none"}, "run_times": {"this_property": ["Our DFT code, r²SCAN single point with Bader charges (8 atoms, 512 k-points): 29 s on 4 vCPUs (Intel Xeon)."]}}